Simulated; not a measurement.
{"conductor": "MoSi2 (C11b)", "boundary": "(301)[010] symmetric tilt boundary", "disorientation_deg": 16, "series": ["The resistance of grain boundaries in MoSi2 (C11b): symmetric tilt about [010]", "The resistance of grain boundaries in MoSi2 (C11b): twins by 180° about the boundary's normal", "The resistance of the (301)[010] symmetric tilt boundary in C11b conductors"], "method": "Landauer transmission at zero bias between two semi-infinite perfect crystals, from plane-wave PAW DFT in our DFT code, in r²SCAN, PBEsol and LAK (the meta-GGA of Lebeda, Aschebrock and Kümmel), all on one structure. The junction's potential comes from a slab of 193 atoms, with about 25 Å or more of each crystal, k-points that span 38 Å or more, a Gaussian smearing of 0.1 eV and no search for lower electronic states. In r²SCAN and PBEsol the program then solved that slab again with Fermi–Dirac occupations at 300 K, on k-points that it chose for an error of 1% in the resistance (595 inequivalent ones in r²SCAN, where the table of runs counts the first run's). Each crystal's potential comes from a bulk run of its own. The plane waves fade out smoothly around 450 eV in r²SCAN, 300 eV in PBEsol and 570 eV in LAK. The conductance per area, G, is averaged over the electrons' energies at 300 K, with the atoms at rest, and is summed over 754 inequivalent k-points in r²SCAN, which the program refined. With G₁ and G₂ the perfect crystals' ballistic conductances, the specific resistance is 1/G − (1/G₁ + 1/G₂)/2, a formula that takes the arriving electrons' directions to be randomised. 1 fΩ m² is 10⁻¹⁵ Ω m². In LAK we left out the program's second self-consistent run, at 300 K and on refined k-points.", "structure_found_by": "The clean boundary is flat, ordered and at 0 K. 1,621 trials on interatomic potentials, ranked by the learned potential PET-MAD, proposed its forms, at the crystal's own composition. r²SCAN relaxed the best in a periodic bicrystal, whose boundaries are about 12 Å apart, and this is the lowest that ended soundly, or the simplest that ties with it. It was then set between two perfect crystals at r²SCAN's lattice, which were held at the offset of that bicrystal's grains, and r²SCAN relaxed the 18 Å between them again, in a slab with about 7 Å or more of each.", "tests": "On 15 ordered grain boundaries in 11 conductors, 25 Å of each crystal in the slab changed the resistance by at most 0.5%. Relaxing a region about 10 Å thicker around each of those boundaries changed its resistance by at most 2%. As a second code, SIESTA with TBtrans repeated 200 of our smaller ordered boundaries in PBEsol, on the same structures and by the same formula. Of those, 95 had a guest, and 183 were drawn at random. It gave no result on 2 more. Our DFT code's whole resistance differed from SIESTA's by a median 1.3%, and by at most 20%.", "lab_check": "We found no usable measurement of the resistance of a boundary or fault in such a compound. On elemental metals' clean boundaries this method missed its lab check, as in earlier studies, since real polycrystals resisted up to several times as much.", "doubts": ["Some of these results are doubtful; see the notes after them."], "results": {"r²SCAN": {"specific_resistance_fOhm_m2": 12.9, "conductance_per_fOhm_m2": 0.04612, "perfect_crystal's_ballistic_conductance_per_fOhm_m2": 0.114, "percent_of_channels_reflected": 59.5, "program's_estimate_of_the_k_sum's_error_in_the_conductance_percent": 0.7}, "PBEsol": {"specific_resistance_fOhm_m2": 11.8, "conductance_per_fOhm_m2": 0.05039, "perfect_crystal's_ballistic_conductance_per_fOhm_m2": 0.124, "percent_of_channels_reflected": 59.5, "program's_estimate_of_the_k_sum's_error_in_the_conductance_percent": 0.6}, "LAK": {"specific_resistance_fOhm_m2": 14.2, "conductance_per_fOhm_m2": 0.04191, "perfect_crystal's_ballistic_conductance_per_fOhm_m2": 0.104, "percent_of_channels_reflected": 59.6, "program's_estimate_of_the_k_sum's_error_in_the_conductance_percent": 0.9}}, "range_across_methods_as_percent_of_their_mean": 18.7, "resistivity_that_one_such_boundary_across_a_line_every_10_nm_would_add_uOhm_cm": {"r²SCAN": 129, "PBEsol": 118, "LAK": 142}, "copper_calculated_likewise": {"boundary": "Σ5 (210)[001] symmetric tilt boundary", "specific_resistance_fOhm_m2": {"r²SCAN": 0.142, "PBEsol": 0.14, "LAK": 0.146}, "this_boundary's_over_that": {"r²SCAN": 91, "PBEsol": 84, "LAK": 97}}, "the_boundary": {"about": "In r²SCAN, for the clean boundary in the periodic bicrystal. A bond joins unlike atoms within 3.28 Å. An atom is disturbed if its neighbours lie, as a root mean square, over a tenth of the shortest bond from their places in either grain.", "lattice_constants_A": [3.202, 3.202, 7.818], "energy_J_m2": 1.783, "excess_volume_A3_per_A2": 0.34, "repeat's_area_A2": 37.9, "the_boundary's_plane_is": "no mirror or glide plane", "disturbed_atoms_per_nm2": 50.1, "net_bonds_missing_per_nm2": 13.2, "shortest_distances_A": {"bicrystal": {"Mo–Mo": 3.03, "Mo–Si": 2.4, "Si–Si": 2.23}, "bulk": {"Mo–Mo": 3.2, "Mo–Si": 2.6, "Si–Si": 2.58}}}, "its_electrons": {"method": "r²SCAN", "percent_reflected_at_0.15_eV_below_the_Fermi_level_at_it_and_0.15_eV_above": [56, 60, 65]}, "structure": {"repeat_in_the_plane_A": [[3.2018, 0.0, 0.0], [-1.6009, 11.836, 0.0]], "lower_crystal": {"fills_the_heights_below_A": 2.798, "vectors_A": [[3.2018, 0.0, 0.0], [1.6009, 11.836, 0.0], [-1.6009, -4.0897, 1.0575]], "atoms_A": [["Mo", 1.601, -2.586, 5.441], ["Si", 1.601, 0.011, 5.796], ["Si", 1.601, 2.563, 6.144]]}, "atoms_between_A": [["Si", 1.601, 2.997, 2.964], ["Mo", 1.601, 5.599, 3.325], ["Si", 1.601, 8.195, 3.681], ["Si", 1.601, 10.745, 4.029], ["Mo", 0.0, 1.503, 4.379], ["Si", 0.0, 4.103, 4.728], ["Si", 0.0, 6.665, 5.078], ["Mo", 0.0, 9.254, 5.462], ["Si", 1.601, 0.011, 5.806], ["Si", 1.601, 2.556, 6.13], ["Mo", 1.601, 5.178, 6.476], ["Si", 1.601, 7.771, 6.855], ["Si", 1.601, 10.314, 7.225], ["Mo", 0.0, 1.062, 7.539], ["Si", 0.0, 3.658, 7.849], ["Si", 0.0, 6.262, 8.236], ["Mo", 0.0, 8.817, 8.692], ["Si", 0.0, 11.417, 8.994], ["Si", 1.601, 2.159, 9.335], ["Mo", 1.601, 4.758, 9.535], ["Si", 1.601, 7.151, 10.045], ["Si", 1.601, 9.961, 10.388], ["Mo", 0.0, 0.665, 10.647], ["Si", 0.0, 3.464, 10.836], ["Si", 0.0, 8.446, 11.694], ["Mo", 0.0, 5.902, 11.977], ["Si", 1.601, 0.312, 12.549], ["Si", 0.0, 2.27, 12.718], ["Mo", 1.601, 9.964, 13.021], ["Si", 1.601, 7.329, 13.431], ["Si", 1.601, 4.693, 13.738], ["Mo", 1.601, 2.137, 14.49], ["Si", 0.0, 11.423, 14.739], ["Si", 0.0, 8.87, 14.809], ["Mo", 0.0, 6.268, 15.211], ["Si", 0.0, 3.704, 15.636], ["Si", 0.0, 1.074, 16.094], ["Mo", 1.601, 10.313, 16.352], ["Si", 1.601, 7.74, 16.639], ["Si", 1.601, 5.206, 17.012], ["Mo", 1.601, 2.607, 17.465], ["Si", 0.0, 11.816, 17.802], ["Si", 0.0, 9.256, 18.11], ["Mo", 0.0, 6.69, 18.444], ["Si", 0.0, 4.1, 18.813], ["Si", 0.0, 1.537, 19.18], ["Mo", 1.601, 10.758, 19.532], ["Si", 1.601, 8.165, 19.873], ["Si", 1.601, 5.621, 20.216], ["Mo", 1.601, 3.027, 20.594], ["Si", 1.601, 0.425, 20.944]], "upper_crystal": {"fills_the_heights_above_A": 21.11, "vectors_A": [[-3.2018, 0.0, 0.0], [-1.6009, -11.836, 0.0], [1.6009, 4.0897, 1.0575]], "atoms_A": [["Mo", 0.0, 14.422, 17.409], ["Si", 0.0, 11.825, 17.763], ["Si", 0.0, 9.273, 18.112]]}}, "notes_on_the_results": {"doubts": ["In r²SCAN, PBEsol and LAK: a crystal has few channels. ", "In PBEsol: the program didn't reach its target for the k-points."]}, "run_times": ["r²SCAN relaxation between two leads, in our DFT code (91 atoms): 13 s on one H200.", "r²SCAN transmission in our DFT code (193 atoms): 2,946 s on one H200.", "PBEsol transmission in our DFT code (193 atoms): 352 s on one H200.", "transmission in our DFT code, with no result as it passed its time limit: 7,204 s on one H200.", "transmission in our DFT code, with no result as it passed its time limit: 36,004 s on 32 vCPUs (AMD EPYC).", "LAK transmission in our DFT code (193 atoms): 169 s on one H200."]}